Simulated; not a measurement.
{"formula": "Ni2ZnP", "space_group": "Pnma", "property": "plasma frequency and Fermi velocity", "method": {"name": "r²SCAN", "program": "The DFT code and BoltzTraP2 26.3.1", "known_error": "In our tests on 28 metals, its plasma frequencies missed the measured ones by 13% in the median and were mostly too high, most of all in the magnets Fe and FeSn, at 1.7 and 2.6 times the measured."}, "notes": ["BoltzTraP2 interpolated the bands from 468 irreducible k-points. The sums over the Fermi surface are at 300 K, without spin–orbit coupling. The plasma frequency is Drude's, unscreened. All electrons are taken to have one mean free path λ, which isn't calculated. Correlations that make electrons heavier are left out."], "structure": {"cell": {"a": 5.739, "b": 6.275, "c": 5.3}, "sites": [["Ni", "8d", 0.2004, 0.0499, 0.0818], ["Zn", "4c", 0.0121, 0.25, 0.6654], ["P", "4c", 0.3707, 0.25, 0.3759]], "relaxed_in": "r²SCAN", "starting_structure": "a calculated one from the Alexandria database"}, "values": {"plasma_frequency_eV": 3.08, "rms_fermi_velocity_1e5_m_per_s": 4.16, "resistivity_times_mean_free_path_1e-16_ohm_m2": 22.8, "lowest_plasma_frequency_eV": 2.72, "highest_plasma_frequency_eV": 3.43, "resistivity_times_mean_free_path_along_best_axis_1e-16_ohm_m2": 18.7, "resistivity_times_mean_free_path_along_worst_axis_1e-16_ohm_m2": 28.7}, "ground_state": {"method": "r²SCAN", "program": "dft", "energy_above_hull_meV_per_atom": 30, "magnetic_order": "none"}, "notes_on_the_results": {"notes": ["The plasma frequency is 3.43 eV along b, 3.05 along a and 2.72 along c, with a root mean square of 3.08. On their own k-mesh, these sums have 0.25 states per eV and atom at the Fermi level.", "The resistivity times λ is 18.7 × 10⁻¹⁶ Ω m² along b, 23.1 along a and 28.7 along c, with a harmonic mean of 22.8."]}, "run_times": {"this_property": ["r²SCAN single point with band energies, 5 runs (16 atoms, 240 k-points): from 9 s (bands at 84 k-points) to 31 s (bands at 320 k-points) on 16 vCPUs (AMD EPYC), summing to 97 s.", "BoltzTraP2, band interpolation and Boltzmann transport, 3 runs (16 atoms): from 4 s (6 bands, 84 irreducible k-points) to 7 s (8 bands, 468 irreducible k-points) on 4 vCPUs (AMD EPYC), summing to 17 s.", "Together these used 27 vCPU-minutes."]}}